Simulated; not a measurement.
{"formula": "CsYbInSe3", "space_group": "Cmcm", "property": "relaxed structure and formation energy", "method": {"name": "r²SCAN+rVV10", "program": "dft", "known_error": "On compounds with a large volume per atom in our tests, it missed measured formation enthalpies by 0.06 eV per atom and volumes by 1.7% on average. Its competing phases and elements may have used any of our builds. Put on one zero, their energies agreed within 0.13 meV per atom in nine of ten, but about one magnetic run in fifty ended in another state."}, "notes": ["A learned potential took the relaxation's first steps, and DFT finished it. No distortion of lower symmetry was looked for, except any that an order of spins or orbitals brings, so the crystal may be unstable against one.", "The values with spin–orbit coupling rest on a further run, with no atom moved and the spins started along c. All the others leave it out.", "The hull is built from a list of measured and predicted phases of these elements, in the same method. Most of those were relaxed by a learned potential and then loosely by DFT, which in a few left the potential's cell as it was.", "A label such as Se1 counts that element's sites, in the structure's order.", "The formation energy is relative to bcc Cs, fcc Yb, fcc In and trigonal Se.", "Our list of phases has no other structure of this formula, so none was compared.", "r²SCAN binds trivalent Yb too weakly, by about 0.6 eV for each Yb atom beyond its usual error, and divalent YbCl₂ by 0.4, in our tests against measurement."], "caution": "Some of these results are doubtful; see the notes after them.", "values": {"formation_energy_eV_per_atom": -1.482, "energy_above_hull_meV_per_atom": 55, "cohesive_energy_eV_per_atom": 3.78, "band_gap_eV": 0.0, "states_at_fermi_level_per_eV_per_atom": null, "unenhanced_sommerfeld_coefficient_mJ_per_K2_per_mol_of_atoms": null, "density_g_per_cm3": 5.66, "volume_Å3_per_atom": 32.14, "magnetic_order": "ferromagnetic", "kind_of_order_is_decided_in_this_method": false, "net_moment_μB_per_formula_unit": 0.12, "formation_energy_with_spin_orbit_eV_per_atom": -1.477, "band_gap_with_spin_orbit_eV": 0.0, "states_at_fermi_level_with_spin_orbit_per_eV_per_atom": null, "dimensions_of_bonding": 3, "is_polar": false, "nearest_neighbours_Å": {"In–Se": 2.56, "Yb–Se": 2.95, "Cs–Se": 3.64}, "neighbours": {"Cs": "8 Se (2 at 3.64, 4 at 3.76 and 2 at 3.91 Å)", "Yb": "6 Se (2 at 2.95 and 4 at 2.96 Å) [YbSe₆ octahedron, angles 86 to 94°]", "In": "4 Se (2 at 2.56 and 2 at 2.68 Å) [InSe₄ tetrahedron, angles 108 to 118°]", "Se1": "2 In at 2.68 Å (108° apart), 2 Yb at 2.95 Å and 2 Cs at 3.64 Å", "Se2": "1 In at 2.56 Å, 2 Yb at 2.96 Å and 3 Cs (2 at 3.76 and 1 at 3.91 Å)"}, "shortest_distances_of_other_pairs_Å": {"Yb–In": 3.59}, "lowest_mixture_of_other_formulas": [{"formula": "CsInSe2", "space_group": "C2/c", "share_of_atoms": 0.667, "formation_energy_eV_per_atom": -1.158, "structure_is_from": "the Materials Project"}, {"formula": "YbSe", "space_group": "Fm-3m", "share_of_atoms": 0.333, "formation_energy_eV_per_atom": -2.295, "structure_is_from": "the Materials Project"}], "energy_above_that_mixture_meV_per_atom": 55}, "structure": {"cell": {"a": 4.326, "b": 15.955, "c": 11.176}, "sites": [["Cs", "4c", 0, 0.2567, 0.25], ["Yb", "4a", 0, 0, 0], ["In", "4c", 0, 0.5388, 0.25], ["Se", "4c", 0, 0.9401, 0.25], ["Se", "8f", 0, 0.3788, 0.5538]], "relaxed_in": "r²SCAN+rVV10", "before_relaxation": {"source": "a calculated one from the Open Quantum Materials Database", "space_group": "Cmcm", "cell": {"a": 4.309, "b": 16.395, "c": 11.475}, "sites": [["Cs", "4c", 0, 0.2573, 0.25], ["Yb", "4a", 0, 0, 0], ["In", "4c", 0, 0.5421, 0.25], ["Se", "4c", 0, 0.942, 0.25], ["Se", "8f", 0, 0.38, 0.5574]]}}, "notes_on_the_results": {"notes": ["Through its 6 Se, Yb shares edges with 2 Yb and 4 In, and corners with 2 Yb (Yb–Se–Yb 142°). Through its 4 Se, In shares edges with 4 Yb, and corners with 2 In (In–Se–In 108°). That count leaves out Cs.", "The magnetic order is undecided, since no order with opposed spins was tried. DFT often gives a metal weak moments that the real one lacks, so this one's may not be real.", "It has no gap, as the valence and conduction bands overlap, by at least 0.24 eV. r²SCAN puts ytterbium's filled 4f states too high, which often closes a gap, and then makes its magnetic order unreliable. In that functional the crystal's electrons nearly fill whole bands, so the real one may well be a semiconductor.", "Its moment on Yb probably comes from its 4f states lying too high, since divalent Yb has none.", "No value is given for the states at the Fermi level or the Sommerfeld coefficient, since the states vary too steeply with energy there for an average to describe them."]}, "run_times": {"relaxation_and_ground_state": ["The learned potential PET-MAD, first guess at the structure, which DFT may not use (12 atoms): 13 s on 4 vCPUs (AMD EPYC).", "r²SCAN+rVV10 single point, 2 runs (12 atoms): 20 s (96 k-points, light settings) and 31 s (24 k-points, spin-polarised) on 4 vCPUs (Intel Xeon).", "r²SCAN+rVV10 single point, 4 runs (12 atoms): from 17 s (96 k-points, spin-polarised, light settings) to 25 s (288 k-points) on 16 vCPUs, summing to 83 s.", "r²SCAN+rVV10 relaxation (12 atoms, 120 k-points, spin-polarised, 6 steps): 57 s on 16 vCPUs (Intel Xeon).", "r²SCAN+rVV10 single point with band energies (12 atoms, 288 k-points, bands at 140 k-points, spin-polarised): 67 s on 16 vCPUs (Intel Xeon).", "r²SCAN+rVV10 single point with density of states (12 atoms, 81 k-points, 648-point k-mesh for the density of states, spin-polarised): 29 s on 16 vCPUs (Intel Xeon).", "r²SCAN+rVV10+SOC single point with density of states (12 atoms, 81 k-points, 648-point k-mesh for the density of states): 3.0 min on 16 vCPUs (Intel Xeon).", "Together these used 1.9 vCPU-hours."]}}